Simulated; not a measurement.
{"formula": "IrPt2", "space_group": "P-3m1", "property": "Mössbauer parameters", "of": {"nucleus": "193Ir"}, "method": {"name": "r²SCAN", "program": "dft", "known_error": "These runs use's own PAW data, which differ from the ground state's."}, "notes": ["Spin–orbit coupling is left out, which can move the gradients at and beside Ir and Pt. In our tests it moved some heavy elements' by next to nothing, and Bi's in Bi₂Se₃ by over half."], "structure": {"cell": {"a": 2.773, "c": 6.719}, "sites": [["Ir", "1a", 0, 0, 0], ["Pt", "2d", "1/3", "2/3", 0.3287]], "relaxed_in": "r²SCAN", "starting_structure": "a calculated one from the Alexandria database"}, "values": {"sites": {"Ir": {"isomer_shift_mm_per_s": -0.36, "quadrupole_splitting_mm_per_s": 0.27, "Vzz_1e21_V_per_m2": 1.74, "asymmetry": 0, "Vzz_axis": "along c"}}}, "ground_state": {"method": "r²SCAN", "program": "dft", "energy_above_hull_meV_per_atom": 62, "magnetic_order": "none"}, "notes_on_the_results": {"notes": ["The parameters are for atoms at rest. Velocities are for the γ ray of 73 keV. The splitting has the sign of eQVzz, for the ground level's tabulated quadrupole moment Q of +751 mb (Stone, IAEA, INDC(NDS)-0833, 2021).", "At Ir, a coarser mesh of k-points changes the quadrupole splitting by 0.05 mm/s.", "By Löwdin's projections in the DFT code, Ir's d orbitals hold 7.88 electrons, and dxy + dx²−y² − (dxz + dyz)/2 − dz² is +0.02, with z along the axis of Vzz. These counts move charge from anions to cations, so they compare only between sites with like neighbours, and to about 0.03 electron. A positive imbalance makes Vzz more positive, but uneven p orbitals, which aren't counted, often outweigh it.", "The isomer shift is against Ir metal, from the density at the nucleus by a straight line that is fitted to the measured shifts of 7 sites. So few sites make the known error itself unsure, and five of them are complex ions, which we calculated in salts of our own choice."]}, "run_times": {"this_property": ["r²SCAN single point with electric field gradients (3 atoms, 24,696 k-points): 94 s on 4 vCPUs (Intel Xeon).", "r²SCAN single point with electric field gradients on a coarser k-mesh as a check (3 atoms, 9,000 k-points): 49 s on 4 vCPUs (Intel Xeon).", "r²SCAN single point (3 atoms, 4,608 k-points): 12 s on 4 vCPUs (AMD EPYC).", "Together these used 10 vCPU-minutes."]}}